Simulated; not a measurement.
{"formula": "FrFeI3", "space_group": "C2/c", "property": "refractive index and optical absorption", "method": {"name": "r²SCAN+U+rVV10 by independent particles, moved to HSE06's gap, without excitons, local fields, phonons or spin–orbit coupling", "program": "dft", "known_error": "We have no test on magnets, and in our tests on 54 other crystals with direct gaps over 1.2 eV, it missed the refractive index measured below the gap by 3% on average."}, "notes": ["In a magnet one shift for all transitions is crude, and those within an ion's own shell, which colour many such crystals, are missing. If p, d or f levels of I form a band edge, spin–orbit coupling mixes them, which can brighten a weak or forbidden transition, though not one that parity forbids, and can shrink the spread between polarisations.", "Spin–orbit coupling, which is left out, narrows the band gap by an estimated 0.20 eV, and may move the onsets by as much.", "The onsets share the error of HSE06's gap. In our tests on 44 magnetic insulators of 3d metals, HSE06 missed the measured gap, mostly an edge of absorption, by 0.7 eV on average, and was usually too wide.", "The remaining notes are on the crystal's structure and ground state.", "Nearly all the compounds of Fr from which the hull is built are copies of like elements' compounds, so a missing competing phase is likelier than usual.", "In our tests on five chlorides and bromides, the gap in r²SCAN with a U was up to 1.5 eV too narrow.", "With spin–orbit coupling a gap in r²SCAN+U+rVV10 is usually too narrow, so it needn't be nearer the real one than the gap without.", "r²SCAN+U+rVV10 can choose the wrong magnetic order, or give one to a crystal that really has none.", "With a U, an order of the d orbitals can distort a crystal far more than it really does."], "caution": "The crystal's structure or ground state is in some doubt; see the notes after the results.", "structure": {"cell": {"a": 8.128, "b": 14.177, "c": 6.817, "beta": 90.3}, "sites": [["Fr", "4e", 0, 0.3318, 0.25], ["Fe", "4a", 0, 0, 0], ["I", "4e", 0, 0.8366, 0.25], ["I", "8f", 0.2444, 0.0804, 0.2426]], "relaxed_in": "r²SCAN+U+rVV10 (U = 2.5 eV on Fe)", "starting_structure": "a guess, made by putting other elements into another crystal's structure, with its cell estimated from like compounds, by learned potentials and a fit to DFT's volumes"}, "values": {"refractive_index_at_long_wavelengths": 2.03, "electronic_permittivity": 4.1, "refractive_index_at_589_nm": 2.1, "refractive_index_at_589_nm_by_polarisation": {"at 32° from a": 2.08, "along b": 2.08, "at 32° from c": 2.14}, "birefringence_at_long_wavelengths": 0.044, "birefringence_at_589_nm": 0.059, "abbe_number": 19, "onset_of_direct_absorption_at_1_per_μm_eV": 3.51, "onset_above_band_gap_eV": 0.17, "onset_of_direct_absorption_at_10_per_μm_eV": 3.82, "direct_absorption_at_589_nm_per_μm": 0, "efficiency_of_an_ideal_solar_cell_0.5_μm_thick_by_direct_absorption_percent": 1.1}, "ground_state": {"method": "r²SCAN+U+rVV10", "program": "dft", "energy_above_hull_meV_per_atom": 0, "magnetic_order": "antiferromagnetic"}, "notes_on_the_results": {"notes": ["Every transition is moved up by 0.82 eV, which makes the least direct gap 3.48 eV, as in HSE06. The band gap in HSE06 is 3.34 eV, and without phonons nothing is absorbed between the two.", "The transition across r²SCAN+U+rVV10's least direct gap is weak: its Kane energy 2|p|²/m is 0.05 eV, as a mean over polarisations. The first transition at that point whose mean Kane energy is 1 eV or more lies 2.86 eV higher.", "Some polarisation reaches 1 per μm at 3.48 eV, and at 3.63 eV all of them do, a spread of 0.15 eV. The first polarisation lies along b and the last nearly perpendicular to the ab plane, 90° apart.", "Up to 10 eV, the mean ε₂, smoothed by 0.1 eV, has peaks of 2.4 at 4.0 eV, 7.9 at 7.1 eV and 7.3 at 7.9 eV.", "The remaining notes are on the crystal's structure and ground state.", "The crystal's relaxation began in space group P6_3/mmc with 10 atoms in the primitive cell, and didn't keep that symmetry.", "The ground state's band edges weren't searched for again with spin–orbit coupling, so its gap with that may be too wide."]}, "run_times": {"this_property": ["HSE06 single point with band energies (20 atoms, 6 k-points, bands at 2 k-points, spin-polarised): 65 s on 32 vCPUs (Intel Xeon).", "r²SCAN+U+rVV10 single point with independent-particle optics, 2 runs (20 atoms, 80 k-points, spin-polarised): 12 min (1 k-point for the optics, 71 empty bands) and 2.0 h (151 empty bands, k·p interpolation between the k-points) on 16 vCPUs (Intel Xeon).", "Together these used 35 vCPU-hours."]}}